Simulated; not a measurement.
{"formula": "HgAs", "space_group": "R-3m", "property": "spin–orbit splittings at the band edges", "method": {"name": "r²SCAN with spin–orbit coupling", "program": "dft", "known_error": "In our tests on 11 semiconductors with no atom heavier than tellurium, r²SCAN's split-off energies were typically 5% under the measured ones (in Carrier and Wei, arXiv:cond-mat/0403409), while its gaps are usually too narrow, and its spin splittings have had only one test against measurement (Sakano et al., arXiv:1205.3005)."}, "notes": ["The bands, and so the gap, were made self-consistent with spin–orbit coupling, with no atom moved.", "The crystal has an inversion, which with time reversal keeps every level twofold, so no band's spins are split.", "Coordinates of k are in the reciprocal axes of the conventional cell.", "The remaining notes are on the crystal's structure and ground state.", "With spin–orbit coupling a gap in r²SCAN+rVV10 is usually too narrow, so it needn't be nearer the real one than the gap without."], "caution": "The crystal's structure or ground state is in some doubt; see the notes after the results.", "values": {"r²SCAN_gap_without_the_coupling_eV": 0.44, "r²SCAN_gap_with_the_coupling_eV": 0.32, "valence_top_at": "zone-boundary point k = (0, 0, 1.5)", "conduction_bottom_at": "near k = (0.47, 0, 1.49)", "valence_spin_splitting_meV": 0, "valence_spin_splitting_coefficient_α_eV_Å": 0, "conduction_spin_splitting_meV": 0, "conduction_spin_splitting_coefficient_α_eV_Å": 0}, "structure": {"cell": {"a": 3.525, "c": 30.062}, "sites": [["Hg", "6c", 0, 0, 0.2109], ["As", "6c", 0, 0, 0.3565]], "relaxed_in": "r²SCAN+rVV10", "starting_structure": "a calculated one from the Alexandria database"}, "ground_state": {"method": "r²SCAN+rVV10", "program": "dft", "energy_above_hull_meV_per_atom": 35, "magnetic_order": "none"}, "notes_on_the_results": {"notes": ["Without the coupling, the valence edge at the zone-boundary point k = (0, 0, 1.5) has three levels within 659 meV. With it, the second pair of levels there lies 570 meV lower than the first, and the third 849 meV lower. The closest fit to one threefold level has a split-off energy of 363 meV. That doesn't count as a value, since levels so far apart may be unrelated, and fit by chance.", "Without the coupling, the conduction edge isn't a threefold level that lies clear of the other bands, so it gets no split-off energy.", "The remaining notes are on the crystal's structure and ground state.", "In r²SCAN+rVV10, a gap as narrow as this crystal's is often half the real one, or less."]}, "run_times": {"this_property": ["r²SCAN single point, 2 runs (4 atoms): 3 s (100 k-points) and 5 s (432 k-points) on 4 vCPUs.", "r²SCAN single point with band energies, 3 runs (4 atoms, 196 k-points): from 5 s (bands at 54 k-points) to 14 s (bands at 151 k-points) on 4 vCPUs, summing to 24 s.", "r²SCAN+SOC single point with band energies (4 atoms, 169 k-points, with a search for the band edges over many further k-points): 6 s on 16 vCPUs (Intel Xeon).", "Together these used 3.7 vCPU-minutes."]}}